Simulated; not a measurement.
{"material": "amorphous C₄₀Si₃₉H₂₁ at 2.234 g/cm³", "family": "covalent amorphous films", "design": {"base": "C", "second": "Si", "second_percent": 39, "third": "H", "third_percent": 21, "fourth": null, "fourth_percent": 0, "packing": 92}, "nominal_atomic_percent": {"C": 40.0, "H": 21.0, "Si": 39.0}, "method": "One cell of this glass, which learned potentials quenched from the melt and DFT then relaxed. One cell's values scatter about the glass's. Springs hindered gas molecules from forming while it was hot, and where there is Si they also hinder any O from bonding to C or H. The density is an input. So fast a quench leaves far more dangling bonds than a real film has, and the composition may really crystallise or unmix. VASP then calculated the cells in r²SCAN+rVV10 at one k-point, without spin. A cell counts as relaxed if no force is over 0.15 eV/Å. A learned potential proposes how the ions follow a strain or a field, and directions in which it slides are pinned. That can leave one cell's modulus a fifth too high. The moduli are Voigt's averages, an upper bound. Neighbours are counted within 0.4 Å of the sum of their covalent radii but not across four-membered rings, and their means are over the atoms other than hydrogen. The mean bond length averages each kind of bond's median, and leaves out bonds to hydrogen. The formation energy is from the elements' crystals and molecules, whose runs had their own cutoff and k-meshes, with no correction. The electrons' responses are plain r²SCAN's. The spectrum is of independent electrons on a finer mesh, with the empty bands raised by HSE06's shift. The index is at 633 nm, from ε∞ in a finite field, with that spectrum's dispersion. A defect's absorption can pull a cell's index below √ε∞.", "check_against_measurements": {"summary": "Against measurements on deposited films, at their measured densities, this method's mean error, and its root-mean-square error in a change, were: Young's modulus 15% high and 31% (9 cases, and 4 with no value); index 31% high and 76% (10 cases, and 7 with no value); dielectric constant κ 4% low and 23% (13 cases, and 1 with no value). Over amorphous materials of all sorts, they were 1% high and 2% for 50 bond lengths, and 1% high and 13% for 53 coordination numbers. The index did no better than predicting no change. No formation energy or thermal conductivity was compared.", "properties": {"Young's modulus": {"bar": "missed, with an error in a change of 31%, against a bar of 22% and 143% for predicting no change", "least_change_taken_as_resolved": "37%"}, "dielectric constant κ": {"bar": "missed, with an error in a change of 23%, against a bar of 15% and 40% for predicting no change", "least_change_taken_as_resolved": "27%"}, "mean bond length": {"bar": "missed, with an error in a change of 2.7% among films, against a bar of 2% and 22% for predicting no change", "least_change_taken_as_resolved": "4%"}, "mean coordination number": {"bar": "missed, with an error in a change of 13% (15% among films), against a bar of 10% and 69% for predicting no change", "least_change_taken_as_resolved": "17%"}}, "failed": {"refractive index": "an error in a change of 76%, against a bar of 3.5% and 18% for predicting no change"}}, "atoms_in_the_cell": {"C": 46, "H": 24, "Si": 45}, "density_g_per_cm3": 2.234, "youngs_modulus_gpa": 164.179, "mean_coordination": 3.956, "mean_bond_length_angstrom": 1.925, "formation_energy_ev_per_atom": 0.099, "pressure_gpa": -7.752, "bulk_modulus_gpa": 79.522, "shear_modulus_gpa": 71.018, "hse06_gap_between_levels_at_gamma_ev": 0.205, "failures": ["It gave no response to a field. Its gap in r²SCAN is under 0.25 eV, which is too narrow for a finite field."], "structure_from_the_learned_potential": {"cubic_cell_side_angstrom": 11.101, "positions_angstrom": {"C": [[5.758, 6.787, 1.132], [10.027, 6.976, 7.972], [6.212, 9.075, 3.195], [4.082, 8.72, 5.228], [2.094, 1.266, 3.554], [1.303, 9.456, 4.515], [5.797, 9.495, 0.011], [1.998, 8.277, 7.469], [9.778, 10.909, 0.949], [4.153, 10.288, 4.988], [10.877, 9.244, 9.739], [6.522, 7.009, 8.955], [2.43, 5.972, 0.894], [3.289, 2.884, 1.749], [0.743, 8.834, 1.102], [10.674, 9.942, 7.033], [10.48, 0.841, 9.03], [3.777, 3.528, 5.343], [8.326, 5.897, 2.659], [3.01, 2.746, 8.528], [5.884, 3.829, 7.807], [7.086, 7.769, 6.133], [4.98, 9.415, 7.855], [7.007, 10.667, 5.784], [6.199, 3.735, 1.671], [4.809, 1.423, 6.972], [1.794, 4.46, 3.305], [0.22, 7.014, 2.956], [9.202, 9.111, 4.002], [1.586, 1.087, 6.191], [4.737, 1.647, 10.392], [2.263, 10.86, 8.765], [1.644, 0.649, 0.147], [3.387, 8.287, 2.329], [1.776, 5.793, 8.965], [8.017, 9.386, 8.748], [2.087, 6.343, 5.433], [3.01, 8.6, 10.309], [4.388, 5.396, 9.873], [4.799, 6.082, 3.593], [4.124, 10.984, 1.646], [4.33, 6.314, 6.887], [8.678, 8.077, 1.13], [10.276, 0.474, 4.384], [7.757, 5.135, 10.78], [10.596, 6.104, 0.014]], "H": [[2.242, 3.748, 10.678], [7.191, 6.769, 5.685], [8.038, 0.332, 2.918], [10.686, 5.179, 4.942], [10.139, 6.405, 7.038], [6.18, 3.043, 2.528], [6.958, 3.642, 7.942], [0.103, 3.009, 4.682], [6.683, 0.839, 1.061], [10.463, 4.444, 8.908], [7.182, 0.479, 5.213], [2.671, 5.139, 3.284], [9.425, 0.9, 4.937], [8.771, 5.038, 3.176], [7.578, 2.432, 10.716], [7.697, 10.669, 6.634], [0.694, 3.678, 0.925], [8.238, 5.003, 9.809], [8.767, 0.098, 0.617], [8.901, 3.254, 1.429], [6.593, 2.939, 5.189], [9.963, 1.75, 8.694], [5.804, 0.832, 3.525], [10.533, 2.371, 0.181]], "Si": [[4.722, 3.033, 0.69], [6.152, 6.09, 10.558], [4.882, 2.373, 8.608], [2.441, 6.493, 7.33], [6.756, 8.482, 1.369], [1.937, 4.232, 1.461], [1.424, 9.725, 10.616], [2.909, 6.657, 10.3], [0.141, 8.459, 8.03], [3.932, 6.597, 1.859], [9.388, 10.822, 2.887], [0.581, 1.619, 4.638], [10.892, 0.982, 10.94], [0.771, 5.721, 4.226], [2.408, 11.005, 4.832], [2.632, 1.055, 1.722], [5.085, 10.653, 3.297], [5.491, 0.25, 0.397], [7.438, 9.119, 4.771], [2.776, 1.196, 9.772], [5.2, 7.988, 6.606], [3.976, 9.249, 0.757], [10.1, 9.12, 0.378], [1.434, 8.579, 2.799], [6.295, 9.002, 9.253], [5.348, 5.62, 8.232], [6.359, 5.591, 2.459], [8.918, 6.225, 0.714], [2.897, 3.0, 3.676], [9.618, 10.263, 8.659], [0.78, 0.21, 7.724], [10.907, 5.81, 9.332], [2.806, 4.304, 9.432], [5.244, 10.8, 6.502], [10.607, 9.868, 5.135], [8.097, 7.712, 7.975], [3.023, 2.2, 6.733], [9.395, 7.549, 2.907], [4.712, 8.021, 3.662], [3.186, 9.323, 8.531], [7.714, 3.535, 0.597], [5.432, 2.98, 6.115], [2.285, 8.249, 5.596], [0.698, 6.861, 1.122], [3.81, 5.487, 5.231]]}}, "structure_relaxed_by_dft": {"cubic_cell_side_angstrom": 11.101, "positions_angstrom": {"C": [[5.746, 6.795, 1.131], [10.027, 6.973, 7.966], [6.212, 9.082, 3.207], [4.084, 8.717, 5.243], [2.088, 1.258, 3.542], [1.298, 9.453, 4.531], [5.803, 9.494, 0.014], [1.992, 8.281, 7.476], [9.788, 10.907, 0.957], [4.146, 10.292, 4.992], [10.883, 9.216, 9.732], [6.537, 7.01, 8.972], [2.42, 5.977, 0.897], [3.271, 2.883, 1.729], [0.722, 8.818, 1.137], [10.677, 9.951, 7.031], [10.492, 0.835, 9.049], [3.788, 3.537, 5.335], [8.327, 5.891, 2.649], [3.005, 2.755, 8.518], [5.886, 3.838, 7.808], [7.101, 7.769, 6.152], [4.979, 9.428, 7.86], [7.014, 10.664, 5.801], [6.199, 3.734, 1.64], [4.809, 1.434, 6.956], [1.777, 4.444, 3.313], [0.211, 7.008, 2.983], [9.203, 9.105, 4.002], [1.574, 1.114, 6.172], [4.722, 1.649, 10.383], [2.315, 10.923, 8.672], [1.672, 0.559, 0.122], [3.364, 8.301, 2.352], [1.779, 5.801, 8.974], [8.021, 9.379, 8.756], [2.082, 6.337, 5.44], [3.007, 8.627, 10.327], [4.385, 5.412, 9.878], [4.8, 6.076, 3.582], [4.15, 10.994, 1.646], [4.333, 6.313, 6.887], [8.658, 8.075, 1.138], [10.266, 0.471, 4.372], [7.757, 5.127, 10.769], [10.583, 6.167, 11.098]], "H": [[2.23, 3.734, 10.689], [7.187, 6.762, 5.7], [8.005, 0.303, 2.885], [10.675, 5.162, 4.961], [10.137, 6.399, 7.026], [6.186, 3.023, 2.488], [6.966, 3.657, 7.938], [0.077, 3.018, 4.649], [6.718, 0.869, 1.032], [10.483, 4.43, 8.955], [7.209, 0.489, 5.247], [2.66, 5.123, 3.284], [9.416, 0.907, 4.925], [8.754, 5.02, 3.169], [7.599, 2.41, 10.68], [7.695, 10.642, 6.667], [0.651, 3.761, 0.886], [8.224, 5.026, 9.784], [8.779, 0.101, 0.608], [8.913, 3.218, 1.417], [6.628, 2.954, 5.187], [9.961, 1.748, 8.737], [5.809, 0.849, 3.536], [10.626, 2.37, 0.215]], "Si": [[4.716, 3.038, 0.681], [6.148, 6.078, 10.568], [4.89, 2.381, 8.594], [2.449, 6.494, 7.335], [6.741, 8.477, 1.39], [1.925, 4.232, 1.463], [1.418, 9.673, 10.707], [2.915, 6.666, 10.303], [0.157, 8.458, 8.006], [3.918, 6.609, 1.873], [9.368, 10.812, 2.887], [0.564, 1.625, 4.61], [10.917, 0.966, 10.953], [0.763, 5.702, 4.237], [2.399, 11.004, 4.83], [2.644, 1.047, 1.72], [5.091, 10.66, 3.308], [5.515, 0.262, 0.396], [7.44, 9.125, 4.773], [2.807, 1.222, 9.76], [5.195, 7.993, 6.612], [3.979, 9.262, 0.79], [10.085, 9.114, 0.403], [1.433, 8.573, 2.835], [6.264, 8.982, 9.268], [5.344, 5.62, 8.237], [6.352, 5.58, 2.445], [8.876, 6.223, 0.723], [2.907, 2.997, 3.669], [9.646, 10.268, 8.651], [0.769, 0.244, 7.693], [10.923, 5.82, 9.304], [2.806, 4.306, 9.448], [5.243, 10.809, 6.486], [10.605, 9.87, 5.132], [8.09, 7.677, 7.955], [3.027, 2.219, 6.707], [9.395, 7.545, 2.92], [4.702, 8.031, 3.667], [3.176, 9.32, 8.533], [7.727, 3.513, 0.574], [5.447, 2.988, 6.103], [2.288, 8.251, 5.604], [0.706, 6.866, 1.162], [3.809, 5.494, 5.223]]}}, "run_times": ["melt and quenches on learned NEPs in LAMMPS, and an anneal on PET-MAD-S 1.6, 6 runs (113 to 115 atoms): 4,940 to 6,795 s each on 4 vCPUs (AMD EPYC).", "r²SCAN+rVV10 relaxation in VASP, 6 runs (113 to 115 atoms): 400 to 2,580 s each on 16 vCPUs (AMD EPYC, Intel Xeon).", "r²SCAN response to a field in VASP (115 atoms): 2,000 s on 16 vCPUs (AMD EPYC).", "r²SCAN+rVV10 force constants in VASP (115 atoms): 650 s on 16 vCPUs (Intel Xeon).", "r²SCAN+rVV10 elastic constants in VASP, 6 runs (113 to 115 atoms): 680 to 1,559 s each on 16 vCPUs (AMD EPYC, Intel Xeon).", "HSE06 levels in VASP, 4 runs (114 to 115 atoms): 141 to 842 s each on 16 vCPUs (AMD EPYC, Intel Xeon).", "r²SCAN optical spectrum in VASP, 4 runs (114 to 115 atoms): 452 to 1,406 s each on 16 vCPUs (AMD EPYC).", "r²SCAN response to a field in VASP, with no result, 3 runs: 54 to 273 s each on 16 vCPUs (AMD EPYC, Intel Xeon)."]}